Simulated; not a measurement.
{"reaction": "AlBr3(SMe2) → AlBr3 + Me2S", "what": "Loss of SMe2 from tribromo(dimethyl sulfide)aluminium as a neutral molecule, in the gas", "ligands": {"SMe2": "dimethyl sulfide"}, "about": "Each species is calculated as one uncharged molecule in vacuum, in its lowest form found, whatever its form in a real solid, liquid or vapour. Molecules are chosen to fill series, and some have never been made.", "series": ["Loss of SMe2 from MBr3(SMe2) as a neutral molecule, in the gas", "Loss of L from AlBr3L as a neutral molecule, in the gas", "Loss of SMe2 from Al(SMe2)Z3 as a neutral molecule, in the gas"], "method": {"program": "The DFT code, in Gaussian basis sets, with all electrons and scalar relativity (X2C).", "structures": "Shapes, conformers and spins were searched with the learned potential OrbMol-v2. The lowest few of each spin were then relaxed in PBE0-D3(BJ), which also gave the harmonic vibrations. That used x2c-TZVPPall on C and H, and the energies' basis on other atoms.", "energies": "Single points on those structures, each with a search for lower electronic states, in x2c-TZVPPall (quadruple zeta from K on) with added diffuse functions, and with no counterpoise correction. Open shells are unrestricted, and so is a singlet where that lowers it. Each species has the spin that is lowest in ωB97M-V, which is the main method. ωB97M(2) is a double hybrid.", "CCSD(T)": "On restricted Hartree–Fock orbitals, in x2c-TZVPPall, plus MP2's change on going to x2c-QZVPPall with added diffuse functions. Hf to Hg instead have cc-pwCVTZ-PP and cc-pwCVQZ-PP, with core potentials. The valence is correlated, with any shells just under it, and the rest is frozen. It isn't extrapolated to a complete basis.", "thermal_terms": "An ideal gas at 1 bar, of rigid rotors with PBE0-D3(BJ)'s unscaled harmonic vibrations. The entropy of modes under about 100 cm⁻¹ is damped by Grimme's formula. Only one conformer counts, so entropies and free energies of floppy molecules are rough. All the methods share these terms, and the spin–orbit shift.", "charges_and_bond_orders": "Intrinsic charges and spin populations come from the DFT code's own form of intrinsic atomic orbitals, and bond orders are Wiberg–Mayer indices in similar orbitals.", "spin_orbit_coupling": "Only degenerate radicals' first-order lowering is counted, from their PBE0 orbitals, or for a free atom from the DFT code's built-in PBE atom."}, "check_against_measurements": "On 25 measured binding enthalpies of neutral ligands (mostly CO on transition metals, and amines and ethers on group 13), ωB97M-V is off by a mean of 13 kJ/mol (12%), and misses the marks that were set beforehand. Its changes between like molecules are 52% off, and 23 of the 27 clear ones have the right sign. The other methods' mean errors are PBE0-D3(BJ) 14% (a miss), r²SCAN-D4 17% (a miss), ωB97M(2) 27% (a miss), CCSD(T) 9.9% on 18. CCSD(T)'s leaves out 2 cases with a free Cu atom or opposed spins, withheld by a rule made after this check showed that such values can be far off.", "check_of_the_search": "Of 139 random reactions that were searched again, with 2.5 times the effort and other random starts, 0 of 263 species and 2 of 32 saddles came out over 4 kJ/mol lower. The largest fall in a barrier was 41 kJ/mol (13%). The reaction enthalpies moved by a mean of 0.1 kJ/mol (0.04%). That leaves out 1 whose repeat hadn't ended.", "products_less_reactants": {"enthalpy_at_298_K_kJ_per_mol": {"ωB97M-V": 120.3, "PBE0-D3(BJ)": 128.1, "r²SCAN-D4": 122.5, "ωB97M(2)": 120.4, "CCSD(T)": 120.1}, "agreement": "The 5 values agree on its sign. They span 8 kJ/mol, or 7% of ωB97M-V's.", "its_parts_kJ_per_mol": {"ωB97M-V electronic energy": 126.9, "spin–orbit shift": 0.0, "PBE0-D3(BJ) zero-point energy": -5.8, "heating to 298 K": -0.9}, "PBE0-D3(BJ)_entropy_at_298_K_J_per_mol_K": 159, "ωB97M-V_Gibbs_energy_at_1_bar_kJ_per_mol": {"298 K": 73, "500 K": 38, "700 K": 5}, "D3(BJ)_dispersion's_part_of_PBE0's_value_kJ_per_mol": 22.1}, "the_broken_bond_in_PBE0-D3(BJ)": {"ligand": "SMe2", "distances_Å": {"Al–S": 2.386}, "bond_order": 0.52, "relaxed_force_constant_N_per_m": 97, "ligand's_intrinsic_charge_e": 0.36, "ligand's_Bader_charge_e": 0.04, "electronic_energy_to_part_the_unrelaxed_fragments_kJ_per_mol": 165, "their_relaxation_afterwards_kJ_per_mol": {"the rest": -28, "the ligand": -2}}, "ceilings_on_the_rate": {"method": "A rough ceiling, as no path was searched: the equilibrium constant, times the rate at which the two products would rejoin if every collision of hard spheres 5 Å across did so, and at most kT/h. A barrier to rejoining, a change of spin or the need to line up makes the real rate lower, perhaps by powers of ten. It's the forward rate alone, in the high-pressure limit, so a small molecule at a reactor's pressure can be far slower, and a surface far faster. The rates aren't checked against measurements, and an error of 10 kJ/mol changes one 8-fold at 300 °C. The methods share their entropies, whose error can be tenfold too, and isn't in the spread.", "200 °C": {"log10_of_the_rate_per_s": {"ωB97M-V": 5.0, "PBE0-D3(BJ)": 4.1, "r²SCAN-D4": 4.7, "ωB97M(2)": 5.0, "CCSD(T)": 5.0}, "spread_across_methods_in_powers_of_ten": 0.9, "in_ωB97M-V": {"set_by": "the products' parting", "ΔH_kJ_per_mol": 118, "log10_of_the_prefactor_of_exp(−ΔH/RT)_per_s": 18.0}}, "300 °C": {"log10_of_the_rate_per_s": {"ωB97M-V": 7.3, "PBE0-D3(BJ)": 6.6, "r²SCAN-D4": 7.1, "ωB97M(2)": 7.3, "CCSD(T)": 7.3}, "spread_across_methods_in_powers_of_ten": 0.7, "in_ωB97M-V": {"set_by": "the products' parting", "ΔH_kJ_per_mol": 116, "log10_of_the_prefactor_of_exp(−ΔH/RT)_per_s": 17.9}}, "400 °C": {"log10_of_the_rate_per_s": {"ωB97M-V": 8.9, "PBE0-D3(BJ)": 8.3, "r²SCAN-D4": 8.8, "ωB97M(2)": 8.9, "CCSD(T)": 9.0}, "spread_across_methods_in_powers_of_ten": 0.6, "in_ωB97M-V": {"set_by": "the products' parting", "ΔH_kJ_per_mol": 114, "log10_of_the_prefactor_of_exp(−ΔH/RT)_per_s": 17.8}}}, "species": [{"species": "AlBr3(SMe2)", "name": "tribromo(dimethyl sulfide)aluminium", "formula": "C2H6AlBr3S", "spin": "singlet", "starts_relaxed": {"by the learned potential": 32, "by DFT, until clearly higher": 1}, "in_PBE0-D3(BJ)": {"bonds_to_the_centre": [{"ligand": "Br", "count": 1, "distances_Å": {"Al–Br": 2.28}, "bond_order": 0.88, "relaxed_force_constant_N_per_m": 181, "ligand's_intrinsic_charge_e": -0.35}, {"ligand": "Br", "count": 2, "distances_Å": {"Al–Br": 2.267}, "bond_order": 0.9, "relaxed_force_constant_N_per_m": 192, "ligand's_intrinsic_charge_e": -0.34}, {"ligand": "SMe2", "count": 1, "distances_Å": {"Al–S": 2.386}, "bond_order": 0.52, "relaxed_force_constant_N_per_m": 97, "ligand's_intrinsic_charge_e": 0.36}], "angles_degrees": {"Br–Al–Br": [115, 118], "Br–Al–S": [100, 103]}, "centre's_charge_e": {"intrinsic": 0.68, "Bader": 2.34}, "dipole_moment_D": 6.11, "highest_filled_level_eV": -7.88, "orbital_gap_eV": 7.18, "zero_point_energy_kJ_per_mol": 214.1, "entropy_at_298_K_J_per_mol_K": 469, "strongest_harmonic_infrared_bands_[cm⁻¹,km/mol]": [[356, 70], [452, 111], [468, 116], [1006, 17], [1462, 16]], "atoms_Å": "Al 0.000 0.000 0.000; Br 0.901 1.963 -0.729; Br -2.079 -0.458 -0.779; Br 0.487 -0.549 2.145; C 1.125 -1.093 -2.872; S 1.274 -1.645 -1.169; C 2.959 -1.160 -0.779; H 1.387 -0.039 -2.947; H 0.083 -1.236 -3.156; H 1.768 -1.707 -3.500; H 3.647 -1.775 -1.358; H 3.099 -1.346 0.284; H 3.100 -0.101 -0.991"}}, {"species": "AlBr3", "name": "aluminium tribromide", "formula": "AlBr3", "spin": "singlet", "starts_relaxed": {"by the learned potential": 16, "by DFT, until clearly higher": 3}, "in_PBE0-D3(BJ)": {"bonds_to_the_centre": [{"ligand": "Br", "count": 3, "distances_Å": {"Al–Br": 2.225}, "bond_order": 1.03, "relaxed_force_constant_N_per_m": 229, "ligand's_intrinsic_charge_e": -0.27}], "angles_degrees": {"Br–Al–Br": [120]}, "centre's_charge_e": {"intrinsic": 0.82, "Bader": 2.31}, "dipole_moment_D": 0.0, "highest_filled_level_eV": -8.61, "orbital_gap_eV": 6.89, "zero_point_energy_kJ_per_mol": 9.5, "entropy_at_298_K_J_per_mol_K": 345, "strongest_harmonic_infrared_bands_[cm⁻¹,km/mol]": [[170, 15], [507, 283]], "atoms_Å": "Al 0.000 0.000 0.000; Br 0.593 -1.362 -1.656; Br -0.031 2.201 -0.326; Br -0.561 -0.838 1.983"}}, {"species": "Me2S", "name": "dimethyl sulfide", "formula": "C2H6S", "smiles": "CSC", "spin": "singlet"}], "run_times": ["search over shapes, conformers and spins, with the learned potential OrbMol-v2, 3 runs (4 to 13 atoms): 14 to 39 s each on 4 vCPUs (AMD EPYC, Intel Xeon).", "PBE0-D3(BJ) relaxations and vibrations, in the DFT code (13 atoms): 215 s on 8 vCPUs (AMD EPYC).", "single points in four functionals, with PBE0's charges and bond orders, in the DFT code (13 atoms): 120 s on 8 vCPUs (AMD EPYC).", "PBE0-D3(BJ) relaxations and vibrations, in the DFT code, 2 runs (4 to 9 atoms): 12 to 179 s each on 4 vCPUs (AMD EPYC).", "single points in four functionals, with PBE0's charges and bond orders, in the DFT code, 2 runs (4 to 9 atoms): 29 to 35 s each on 4 vCPUs (AMD EPYC).", "CCSD(T) in a triple-zeta basis, and MP2 in a quadruple-zeta one, in the DFT code (13 atoms): 412 s on 16 vCPUs (AMD EPYC).", "CCSD(T) in a triple-zeta basis, and MP2 in a quadruple-zeta one, in the DFT code, 2 runs (4 to 9 atoms): 10 to 26 s each on 8 vCPUs (AMD EPYC).", "PBE0-D3(BJ) single points of the two unrelaxed fragments, in the DFT code (4 atoms): 9 s on 4 vCPUs (AMD EPYC)."]}